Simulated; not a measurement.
{"series": "The ions of TiCp2Meₙ, in the gas", "what_changes": "the number of Me ligands, n", "about": "These values are gathered from the members' own records, and the series may have further members that aren't given here. A pair of members is compared in the methods that have both. The methods disagree on it if two put it in opposite orders, each by more than any stated margin, and it's otherwise too close to tell if one is within that margin. Signs are counted likewise. A percentage is null where the mean size is within the margin. Agreement between methods doesn't show that they're right.", "quantities": [{"quantity": "the vertical ionisation energy, in eV", "methods_and_checks": ["Single points in PySCF, in a triple-zeta basis with diffuse functions (quadruple zeta for CCSD(T)), on ωB97X-D3(BJ) structures, with a shared spin–orbit shift and, unless the value is vertical, zero-point energy. A member may never have been made. The check that follows covers only the members that are marked as within it. On 24 measured vertical ionisation energies of transition metals' compounds (d⁰ and d¹⁰ halides and oxides, metallocenes and two carbonyls), ωB97M-V is off by a mean of 0.22 eV (2.3%), which passes the limit of 5% that was set beforehand, as do its trends."], "members": [{"member": "TiCp2", "ωB97M-V": 5.93, "PBE0-D3(BJ)": 5.88, "r²SCAN-D4": 5.9, "B2GP-PLYP-D3(BJ)": 5.78}, {"member": "TiCp2Me", "ωB97M-V": 6.41, "PBE0-D3(BJ)": 6.29, "r²SCAN-D4": 6.18, "B2GP-PLYP-D3(BJ)": 5.99}, {"member": "TiCp2Me2", "ωB97M-V": 8.33, "PBE0-D3(BJ)": 8.07, "r²SCAN-D4": 7.94, "B2GP-PLYP-D3(BJ)": 8.24}], "agreement": {"margin": 0.05, "all methods": {"on_each_member's_sign": {"agree": 3, "disagree": 0}, "on_each_pair's_order": {"agree": 3, "disagree": 0}}, "PBE0-D3(BJ) against ωB97M-V": {"on_each_member's_sign": {"agree": 3, "disagree": 0}, "on_each_pair's_order": {"agree": 3, "disagree": 0}, "mean_difference": -0.143, "mean_absolute_difference_as_percent_of_the_mean_size": 2.1, "mean_absolute_difference_in_changes_between_members_as_percent_of_their_mean_size": 8.7}, "r²SCAN-D4 against ωB97M-V": {"on_each_member's_sign": {"agree": 3, "disagree": 0}, "on_each_pair's_order": {"agree": 3, "disagree": 0}, "mean_difference": -0.217, "mean_absolute_difference_as_percent_of_the_mean_size": 3.1, "mean_absolute_difference_in_changes_between_members_as_percent_of_their_mean_size": 15.0}, "B2GP-PLYP-D3(BJ) against ωB97M-V": {"on_each_member's_sign": {"agree": 3, "disagree": 0}, "on_each_pair's_order": {"agree": 3, "disagree": 0}, "mean_difference": -0.22, "mean_absolute_difference_as_percent_of_the_mean_size": 3.2, "mean_absolute_difference_in_changes_between_members_as_percent_of_their_mean_size": 13.8}}}, {"quantity": "the adiabatic ionisation energy, in eV", "methods_and_checks": ["Single points in PySCF, in a triple-zeta basis with diffuse functions (quadruple zeta for CCSD(T)), on ωB97X-D3(BJ) structures, with a shared spin–orbit shift and, unless the value is vertical, zero-point energy. A member may never have been made. Each ion has the lowest form that any start reached. Other isomers weren't searched for, and may lie lower. The check that follows covers only the members that are marked as within it. On 23 measured adiabatic ionisation energies of transition metals' compounds (small oxides, carbonyls, Cp compounds and three monofluorides), ωB97M-V is off by a mean of 0.22 eV (2.9%), which passes the limit of 5% that was set beforehand, as do its trends."], "members": [{"member": "TiCp2", "ωB97M-V": 5.84, "PBE0-D3(BJ)": 5.75, "r²SCAN-D4": 5.73, "B2GP-PLYP-D3(BJ)": 5.68}, {"member": "TiCp2Me", "ωB97M-V": 6.38, "PBE0-D3(BJ)": 6.26, "r²SCAN-D4": 6.17, "B2GP-PLYP-D3(BJ)": 5.96}, {"member": "TiCp2Me2", "ωB97M-V": 7.61, "PBE0-D3(BJ)": 7.46, "r²SCAN-D4": 7.43, "B2GP-PLYP-D3(BJ)": 7.51}], "agreement": {"margin": 0.05, "all methods": {"on_each_member's_sign": {"agree": 3, "disagree": 0}, "on_each_pair's_order": {"agree": 3, "disagree": 0}}, "PBE0-D3(BJ) against ωB97M-V": {"on_each_member's_sign": {"agree": 3, "disagree": 0}, "on_each_pair's_order": {"agree": 3, "disagree": 0}, "mean_difference": -0.12, "mean_absolute_difference_as_percent_of_the_mean_size": 1.8, "mean_absolute_difference_in_changes_between_members_as_percent_of_their_mean_size": 3.4}, "r²SCAN-D4 against ωB97M-V": {"on_each_member's_sign": {"agree": 3, "disagree": 0}, "on_each_pair's_order": {"agree": 3, "disagree": 0}, "mean_difference": -0.167, "mean_absolute_difference_as_percent_of_the_mean_size": 2.5, "mean_absolute_difference_in_changes_between_members_as_percent_of_their_mean_size": 5.6}, "B2GP-PLYP-D3(BJ) against ωB97M-V": {"on_each_member's_sign": {"agree": 3, "disagree": 0}, "on_each_pair's_order": {"agree": 3, "disagree": 0}, "mean_difference": -0.227, "mean_absolute_difference_as_percent_of_the_mean_size": 3.4, "mean_absolute_difference_in_changes_between_members_as_percent_of_their_mean_size": 18.1}}}, {"quantity": "the adiabatic electron affinity, in eV", "methods_and_checks": ["Single points in PySCF, in a triple-zeta basis with diffuse functions (quadruple zeta for CCSD(T)), on ωB97X-D3(BJ) structures, with a shared spin–orbit shift and, unless the value is vertical, zero-point energy. A member may never have been made. Each ion has the lowest form that any start reached. Other isomers weren't searched for, and may lie lower. The check that follows covers only the members that are marked as within it. On 36 measured adiabatic electron affinities of transition metals' compounds (mostly oxides and carbonyls, with only two halides), ωB97M-V is off by a mean of 0.20 eV (9.8%), which passes the limit of 12% that was set beforehand, as do its trends."], "members": [{"member": "TiCp2", "note": "The lowest form found of TiCp2⁻ doesn't hold its electron in ωB97M-V."}, {"member": "TiCp2Me", "ωB97M-V": 0.37, "PBE0-D3(BJ)": 0.36, "r²SCAN-D4": 0.39, "B2GP-PLYP-D3(BJ)": 0.2}, {"member": "TiCp2Me2", "ωB97M-V": 0.87, "PBE0-D3(BJ)": 0.75, "r²SCAN-D4": 0.7, "B2GP-PLYP-D3(BJ)": 0.44}], "agreement": {"margin": 0.05, "all methods": {"on_each_member's_sign": {"agree": 2, "disagree": 0}, "on_each_pair's_order": {"agree": 1, "disagree": 0}}, "PBE0-D3(BJ) against ωB97M-V": {"on_each_member's_sign": {"agree": 2, "disagree": 0}, "on_each_pair's_order": {"agree": 1, "disagree": 0}, "mean_difference": -0.065, "mean_absolute_difference_as_percent_of_the_mean_size": 10.5, "mean_absolute_difference_in_changes_between_members_as_percent_of_their_mean_size": 22.0}, "r²SCAN-D4 against ωB97M-V": {"on_each_member's_sign": {"agree": 2, "disagree": 0}, "on_each_pair's_order": {"agree": 1, "disagree": 0}, "mean_difference": -0.075, "mean_absolute_difference_as_percent_of_the_mean_size": 15.3, "mean_absolute_difference_in_changes_between_members_as_percent_of_their_mean_size": 38.0}, "B2GP-PLYP-D3(BJ) against ωB97M-V": {"on_each_member's_sign": {"agree": 2, "disagree": 0}, "on_each_pair's_order": {"agree": 1, "disagree": 0}, "mean_difference": -0.3, "mean_absolute_difference_as_percent_of_the_mean_size": 48.4, "mean_absolute_difference_in_changes_between_members_as_percent_of_their_mean_size": 52.0}}}, {"quantity": "the peak of the total cross section for ionisation by electrons, in Å²", "methods_and_checks": ["The binary-encounter-Bethe (BEB) model, on PySCF's Hartree–Fock orbitals with its threshold moved to DFT's ionisation energy, or on G₀W₀'s levels from ωB97X-D3(BJ). Both have core potentials beyond Ne. On 1 measured peak cross section of a transition metal's compound, BEB on Hartree–Fock's levels is off by 0.30 Å² (2.0%), but that is too few to judge."], "members": [{"member": "TiCp2", "BEB on Hartree–Fock's levels": 25.7, "BEB on G₀W₀'s levels": 29.2}, {"member": "TiCp2Me", "BEB on Hartree–Fock's levels": 28.4, "BEB on G₀W₀'s levels": 32.3}, {"member": "TiCp2Me2", "BEB on Hartree–Fock's levels": 31.0, "BEB on G₀W₀'s levels": 35.9}], "agreement": {"BEB on G₀W₀'s levels against BEB on Hartree–Fock's levels": {"on_each_member's_sign": {"agree": 3, "disagree": 0}, "on_each_pair's_order": {"agree": 3, "disagree": 0}, "mean_difference": 4.1, "mean_absolute_difference_as_percent_of_the_mean_size": 14.5, "mean_absolute_difference_in_changes_between_members_as_percent_of_their_mean_size": 26.4}}}, {"quantity": "the mean static electronic polarisability, in Å³", "methods_and_checks": ["ωB97M-V without its VV10 term, in PySCF, with all electrons in x2c-TZVPPall and diffuse functions. The polarisability is the electronic part alone, from the dipole in small static fields. The check that follows covers only the members that are marked as within it. On 16 measured polarisabilities (of hydrides, halides, three metallocenes and OsO4), ωB97M-V is off by a mean of 0.31 Å³ (3.6%), which passes the limit of 6% that was set beforehand, as do its trends."], "members": [{"member": "TiCp2", "ωB97M-V": 19.5}, {"member": "TiCp2Me", "ωB97M-V": 21.9}, {"member": "TiCp2Me2", "ωB97M-V": 24.5}]}]}